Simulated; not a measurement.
{"molecule": "HCNH", "what": "The cross section and rate for the ionisation of iminomethyl radical by electrons, with its polarisability, in the gas", "formula": "CH2N", "smiles": "[CH]=N", "about": "Each species is calculated as one molecule in vacuum, in its lowest form found. Molecules are chosen to fill series, and some have never been made.", "series": ["The ions of CNHₙ, in the gas"], "method": {"structure": "The lowest form found of the neutral, a doublet, from starts that the learned potential OrbMol-v2 proposed. It was relaxed in ωB97X-D3(BJ), in PySCF.", "cross_section": "The binary-encounter-Bethe (BEB) model of Kim and Rudd (Phys. Rev. A 50, 3954), a formula with no fitted constant, on the binding and kinetic energies of Hartree–Fock orbitals from PySCF 2.15.1. Those are in def2-TZVP. The level with the largest share (98%) of the orbital that ωB97X-D3(BJ)'s ion lacks is moved to ωB97M-V's vertical ionisation energy, as is any that lies above that, and the others keep Hartree–Fock's energies, which are often too deep. The rates depend strongly on those levels, so they're rougher than the peak. It's the total over all the ions that a collision gives, but leaves out excitation followed by autoionisation. Orbitals of like energies are listed together.", "on_G₀W₀'s_levels": "The same sum, on ωB97X-D3(BJ)'s orbitals in that basis, with their binding energies from PySCF's G₀W₀ (density-fitted, by analytic continuation), and with no level moved. Each estimates a band of the photoelectron spectrum, without spin–orbit coupling, though beyond about 20 eV a real band often breaks up into satellites. Levels that DFT puts deeper than 40 eV only keep DFT's energies, and are marked so. A level's make-up is Löwdin's, in the free atoms' orbitals. Each spin has levels of its own, which only roughly stand for the ion's multiplets.", "dipole_and_polarisability": "ωB97M-V without its VV10 term, in PySCF, with all electrons in x2c-TZVPPall and diffuse functions. The polarisability is the electronic part alone, from the dipole in small static fields."}, "checks_against_measurements": ["On 13 measured peak cross sections of main-group molecules (etchants, CO2 and halides of Si, Ga, Ge and Sn), BEB on Hartree–Fock's levels is off by a mean of 1.54 Å² (20.6%), and it misses the limits that were set beforehand (20% in values, 50% in their differences, and 85% of those with the right sign). Its mean signed error is -9.8%, and its largest is 3.71 Å². Its differences between related molecules are 38% off, and 10 of the 11 that are clearly not zero have the right sign. On those 13, BEB on G₀W₀'s levels is off by 22.7%, and misses the limits too. On 7 more (alcohols, oxides of nitrogen and C2H2), which are too few to judge, the two are off by 12.5% and 20.6%, or 16.1% and 19.5% with a rough value for SiMe4.", "The rates, and the cross sections away from the peak, aren't checked.", "On 240 measured photoelectron bands up to 20 eV, of 50 small closed-shell molecules with no metal (matched in order), G₀W₀ is off by a mean of 0.24 eV (1.6%) and at most 1.0 eV, which passes the limit of 3% that was set beforehand. On 58 measured first bands of closed shells, many with heavy atoms, G₀W₀ is off by a mean of 0.15 eV (1.3%) and at most 0.5 eV, which passes the limit of 3% that was set beforehand. Radicals' aren't checked.", "On 16 measured polarisabilities (of hydrides, halides, three metallocenes and OsO4), ωB97M-V is off by a mean of 0.31 Å³ (3.6%), which passes the limit of 6% that was set beforehand, as do its trends. It had no case like this one, so this counts as unchecked."], "vertical_ionisation_energy_eV": {"ωB97M-V": 8.84, "PBE0-D3(BJ)": 9.02, "r²SCAN-D4": 8.98, "B2GP-PLYP-D3(BJ)": 8.7, "CCSD(T)": 8.55}, "Hartree–Fock_orbitals_[binding_eV,kinetic_eV,electrons]": [[9.9, 41.6, 1, "moved to the ionisation energy"], [12.8, 33.8, 1], [13.3, 38.5, 1], [13.3, 42.8, 1], [16.4, 40.0, 1], [17.3, 36.8, 1], [18.2, 39.5, 1], [21.8, 39.8, 1], [23.1, 40.3, 1], [33.4, 55.7, 2], [307.1, 436.0, 2], [423.8, 601.9, 2]], "BEB_cross_section_Å²": {"10 eV": 0.0879, "12 eV": 0.241, "15 eV": 0.616, "20 eV": 1.42, "30 eV": 2.75, "50 eV": 3.93, "70 eV": 4.24, "100 eV": 4.19, "200 eV": 3.4, "500 eV": 2.02, "1000 eV": 1.23}, "its_peak": {"eV": 79, "Å²": 4.27}, "BEB_rate_coefficient_for_Maxwellian_electrons_m³_per_s": {"kT = 2 eV": {"value": 1.3e-16, "with_the_methods'_highest_and_lowest_ionisation_energies": [1.2e-16, 1.5e-16]}, "kT = 3 eV": {"value": 9.1e-16, "with_the_methods'_highest_and_lowest_ionisation_energies": [8.5e-16, 1e-15]}, "kT = 5 eV": {"value": 5.5e-15, "with_the_methods'_highest_and_lowest_ionisation_energies": [5.3e-15, 5.8e-15]}, "kT = 10 eV": {"value": 2.8e-14, "with_the_methods'_highest_and_lowest_ionisation_energies": [2.8e-14, 2.9e-14]}}, "on_G₀W₀'s_levels": {"G₀W₀_levels_[binding_eV,kinetic_eV,electrons,make-up]": [[8.9, 41.0, 1, "45% C 2p, 31% N 2p"], [12.9, 42.9, 1, "61% N 2p, 22% C 2p"], [13.1, 38.2, 2, "61% N 2p, 36% C 2p"], [14.5, 42.5, 1, "52% N 2p, 32% C 2p"], [16.5, 37.9, 1, "34% H 1s, 31% C 2p"], [17.1, 39.2, 1, "32% H 1s, 30% C 2p"], [20.4, 40.5, 1, "35% N 2p, 26% H 1s"], [21.1, 40.8, 1, "31% N 2p, 27% H 1s"], [29.2, 56.8, 2, "50% N 2s, 20% C 2s"], [280.9, 435.4, 2, "99% C 1s", "DFT's"], [392.7, 601.3, 2, "100% N 1s", "DFT's"]], "BEB_cross_section_Å²": {"10 eV": 0.0823, "12 eV": 0.235, "15 eV": 0.627, "20 eV": 1.52, "30 eV": 2.94, "50 eV": 4.19, "70 eV": 4.51, "100 eV": 4.44, "200 eV": 3.59, "500 eV": 2.13, "1000 eV": 1.3}, "its_peak": {"eV": 78, "Å²": 4.52}, "BEB_rate_coefficient_for_Maxwellian_electrons_m³_per_s": {"kT = 2 eV": 1.3e-16, "kT = 3 eV": 9.3e-16, "kT = 5 eV": 5.8e-15, "kT = 10 eV": 3e-14}, "agreement": "Its first level, at 8.90 eV, is 1% above ωB97M-V's vertical ionisation energy. Its peak is 6% above that on Hartree–Fock's levels, and its rate at kT = 3 eV is 3% above theirs."}, "in_ωB97M-V": {"dipole_moment_D": 0.46, "mean_polarisability_Å³": 3.41}, "atoms_in_ωB97X-D3(BJ)_Å": "C 0.000 0.000 0.000; N -1.007 -0.591 0.381; H 0.939 -0.477 -0.310; H -1.825 -0.043 0.646", "run_times": ["ωB97X-D3(BJ) relaxations of a neutral species, with its vibrations, and its single points in four functionals and with spin–orbit coupling, and its ions at that structure, its Hartree–Fock orbitals and its dipole in small fields, in PySCF (4 atoms): 83 s on 4 vCPUs (AMD EPYC).", "ωB97X-D3(BJ) single points of a neutral and its cation, with the neutral's Hartree–Fock orbitals and G0W0 levels, in PySCF (4 atoms): 11 s on 4 vCPUs (AMD EPYC)."]}